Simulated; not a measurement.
{"formula": "Ru2Sb3Te", "space_group": "Pm", "property": "Bader charges", "method": {"name": "r²SCAN, with Bader's analysis of the density", "program": "our DFT code", "known_error": "In our tests on over 100 crystals, our DFT code's and VASP's mean charges of an element differed by 0.01 e in the median, and by about 0.3 e at most, in perchlorates, where our DFT code's match a calculation with all the electrons."}, "notes": ["Sites are numbered by element in the order of the structure's list, and are given only where an element's atoms differ by 0.05 e or more.", "A Bader charge is not an oxidation state: in a salt it's usually smaller, and in an alloy it also counts how the atoms share the space.", "Our own script averages the atoms' charges, and gives any maximum of the density on a bond between two like atoms of a non-metal or metalloid to those atoms.", "Electrons between the atoms, as in an electride, count as an atom's unless the density has a maximum there.", "The values leave out spin–orbit coupling.", "The remaining notes are on the crystal's structure and ground state.", "The magnetic orders were compared without spin–orbit coupling, which is strong on Ru, and can change which is lowest.", "r²SCAN can give a metal moments that are too large, or that the real one lacks, and can choose the wrong order."], "caution": "The crystal's structure or ground state is in some doubt; see the notes after the results.", "values": {"mean_charges_e": {"Ru": -0.32, "Sb": 0.22, "Te": -0.04}, "charges_of_unlike_sites_e": {"Ru1": -0.28, "Ru2": -0.35, "Sb1": 0.18, "Sb2": 0.19, "Sb3": 0.3}, "mean_basin_volumes_Å3": {"Ru": 18.3, "Sb": 23.5, "Te": 25.2}}, "structure": {"cell": {"a": 5.854, "b": 3.392, "c": 6.666, "beta": 90.49}, "sites": [["Ru", "1a", 0, 0, 0], ["Ru", "1b", 0.4957, 0.5, 0.4971], ["Sb", "1a", 0.1851, 0, 0.6374], ["Sb", "1a", 0.8096, 0, 0.359], ["Sb", "1b", 0.6944, 0.5, 0.8491], ["Te", "1b", 0.3113, 0.5, 0.134]], "relaxed_in": "r²SCAN", "starting_structure": "a calculated one from the Open Quantum Materials Database"}, "ground_state": {"method": "r²SCAN", "program": "our DFT code", "energy_above_hull_meV_per_atom": 58, "magnetic_order": "antiferromagnetic", "kind_of_order_is_decided_in_this_method": false}, "notes_on_the_results": {"notes": ["The remaining notes are on the crystal's structure and ground state.", "The magnetic order is undecided, since the lowest states are too close to rank with confidence."]}, "run_times": {"this_property": ["Our DFT code, r²SCAN single point with Bader charges (12 atoms, 360 k-points, spin-polarised): 76 s on 16 vCPUs (AMD EPYC)."]}}